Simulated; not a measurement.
{"formula": "Sc3SbS", "space_group": "C2/c", "property": "relaxed structure and formation energy", "method": {"name": "r²SCAN", "program": "dft", "known_error": "On compounds other than oxides and halides in our tests, it missed measured formation enthalpies by 0.06 eV per atom and volumes by 1.6% on average. Its competing phases and elements may have used any of our builds. Put on one zero, their energies agreed within 0.13 meV per atom in nine of ten, but about one magnetic run in fifty ended in another state."}, "notes": ["A learned potential took the relaxation's first steps, and DFT finished it. No distortion of lower symmetry was looked for, except any that an order of spins or orbitals brings, so the crystal may be unstable against one.", "The values with spin–orbit coupling rest on a further run, with no atom moved. All the others leave it out.", "The hull is built from a list of measured and predicted phases of these elements, in the same method. Most of those were relaxed by a learned potential and then loosely by DFT, which in a few left the potential's cell as it was.", "In our tests the cohesive energies of 22 transition metals missed by 0.4 eV per atom on average, and a compound carries its elements' errors in proportion.", "The states at the Fermi level are averaged over about 0.1 eV.", "A label such as Sc1 counts that element's sites, in the structure's order.", "The formation energy is relative to hcp Sc (ferromagnetic in r²SCAN, unlike the real metal; the moments lower that metal by about 40 meV per Sc atom), rhombohedral Sb and orthorhombic S₈.", "Our list of phases has no other structure of this formula, so none was compared."], "caution": "Some of these results are doubtful; see the notes after them.", "values": {"formation_energy_eV_per_atom": -1.271, "energy_above_hull_meV_per_atom": 117, "cohesive_energy_eV_per_atom": 4.79, "band_gap_eV": 0.0, "states_at_fermi_level_per_eV_per_atom": 0.72, "unenhanced_sommerfeld_coefficient_mJ_per_K2_per_mol_of_atoms": 1.7, "density_g_per_cm3": 4.39, "volume_Å3_per_atom": 21.85, "magnetic_order": "none", "list_of_orders": [{"order": "parallel spins", "energy_meV_per_magnetic_atom": -0.4}, {"order": "no moments", "energy_meV_per_magnetic_atom": 0}], "formation_energy_with_spin_orbit_eV_per_atom": -1.271, "band_gap_with_spin_orbit_eV": 0.0, "states_at_fermi_level_with_spin_orbit_per_eV_per_atom": 0.72, "dimensions_of_bonding": 3, "is_polar": false, "nearest_neighbours_Å": {"Sc–S": 2.51, "Sc–Sb": 2.9}, "neighbours": {"Sc1": "1 S at 2.63 Å, 4 Sb (1 at 3.04, 2 at 3.05 and 1 at 3.46 Å) and 5 Sc at 3.27 to 3.59 Å", "Sc2": "2 S at 2.51 and 2.55 Å (91° apart), 2 Sb at 2.92 and 2.97 Å and 9 Sc at 3.27 to 3.62 Å", "Sc3": "3 S (2 at 2.52 and 1 at 2.54 Å), 2 Sb at 2.90 and 3.14 Å and 9 Sc at 3.31 to 3.65 Å", "Sb": "8 Sc at 2.90 to 3.46 Å", "S1": "6 Sc (2 at 2.54, 2 at 2.55 and 2 at 2.63 Å) [SSc₆ octahedron, angles 79 to 104°]", "S2": "6 Sc (2 at 2.51 and 4 at 2.52 Å) [SSc₆ octahedron, angles 85 to 93°]"}, "shortest_distances_of_other_pairs_Å": {"Sb–Sb": 3.73}, "lowest_mixture_of_other_formulas": [{"formula": "Sc2Sb", "space_group": "P4/nmm", "share_of_atoms": 0.6, "formation_energy_eV_per_atom": -0.899, "structure_is_from": "the Materials Project"}, {"formula": "ScS", "space_group": "P6_3/mmc", "share_of_atoms": 0.4, "formation_energy_eV_per_atom": -2.123, "structure_is_by_analogy": true}], "energy_above_that_mixture_meV_per_atom": 117}, "structure": {"cell": {"a": 11.005, "b": 13.105, "c": 6.112, "beta": 97.4}, "sites": [["Sc", "8f", 0.1009, 0.1436, 0.0412], ["Sc", "8f", 0.1301, 0.2956, 0.6264], ["Sc", "8f", 0.135, 0.428, 0.1156], ["Sb", "8f", 0.1684, 0.0814, 0.52], ["S", "4e", 0, 0.2902, 0.25], ["S", "4e", 0, 0.5632, 0.25]], "relaxed_in": "r²SCAN", "before_relaxation": {"source": "a calculated one from the Alexandria database", "space_group": "C2/c", "cell": {"a": 11.013, "b": 13.127, "c": 6.101, "beta": 97.04}, "sites": [["Sc", "8f", 0.1024, 0.145, 0.0433], ["Sc", "8f", 0.1313, 0.2957, 0.6243], ["Sc", "8f", 0.135, 0.4281, 0.1155], ["Sb", "8f", 0.1658, 0.0802, 0.5228], ["S", "4e", 0, 0.29, 0.25], ["S", "4e", 0, 0.5638, 0.25]]}}, "notes_on_the_results": {"notes": ["Through its 1 S, Sc1 shares corners with 5 Sc (Sc–S–Sc 79 to 168°). Through its 2 S, Sc2 shares an edge with 1 Sc, and corners with 8 Sc (Sc–S–Sc 79 to 177°). Through its 3 S, Sc3 shares edges with 3 Sc, and corners with 9 Sc (Sc–S–Sc 87 to 177°). That count leaves out Sb.", "This is the lowest state found from nine collinear starts. The list's distances and energies, per Sc, are from rougher runs with fewer k-points, on the structure relaxed from parallel spins. With the two compared states relaxed and with the full k-points, the lowest of them loses its moments."]}, "run_times": {"relaxation_and_ground_state": ["The learned potential PET-MAD, first guess at the structure, which DFT may not use (20 atoms): 10 s on 4 vCPUs (Intel Xeon).", "r²SCAN single point (20 atoms, 24 k-points, spin-polarised): 12 s on 16 vCPUs (AMD EPYC).", "r²SCAN single point, 14 runs (20 atoms): from 20 s (80 k-points, light settings) to 6.3 min (224 k-points, spin-polarised) on 4 vCPUs, summing to 41 min.", "r²SCAN single point (20 atoms, 224 k-points, spin-polarised): 6 s on one H100 GPU.", "r²SCAN relaxation (20 atoms, 90 k-points, spin-polarised, 5 steps): 6 s on one H100 GPU.", "r²SCAN relaxation (20 atoms, 90 k-points, spin-polarised, 5 steps): 47 s on 16 vCPUs (AMD EPYC).", "r²SCAN single point with band energies (20 atoms, 120 k-points, bands at 171 k-points): 26 s on 16 vCPUs (AMD EPYC).", "r²SCAN single point with density of states (20 atoms, 54 k-points, 432-point k-mesh for the density of states): 37 s on 4 vCPUs (AMD EPYC 9R45).", "r²SCAN+SOC single point with density of states (20 atoms, 54 k-points, 432-point k-mesh for the density of states): 72 s on 16 vCPUs (AMD EPYC).", "Together these used 3.5 vCPU-hours and 11 s of an H100."]}}